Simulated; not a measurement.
{"formula": "Na3Tl3CaI8", "space_group": "R-3m", "property": "lattice thermal conductivity", "of": {"temperature_K": 300}, "method": {"name": "the phonons' Boltzmann equation with three-phonon, four-phonon and isotope scattering, and wave-like tunnelling between branches, on forces from r²SCAN+rVV10", "program": "The DFT code, phono3py 4.13 and FourPhonon 1.3, with our own scripts for the force constants", "known_error": "In our tests near 300 K, some in PBEsol, crystals that were too anharmonic for this method or had imaginary modes came out at 0.3 to 4 times the measured value."}, "notes": ["The crystal is taken as perfectly ordered, and any mixing of its elements on one kind of site, as in a solid solution, would usually lower the conductivity, and greatly if their masses differ widely.", "An element's sites are numbered in the order in which the structure lists them.", "Wavevectors q are in the reciprocal axes of the conventional cell.", "The vibrations are calculated without spin–orbit coupling, which can shift them with such heavy atoms.", "The remaining notes are on the crystal's structure and ground state.", "Without spin–orbit coupling, the gap in r²SCAN+rVV10 of a halide of Tl or Pb is typically about 10% too narrow.", "With spin–orbit coupling a gap in r²SCAN+rVV10 is usually too narrow, so it needn't be nearer the real one than the gap without."], "caution": "Some of these results are doubtful; see the notes after them.", "structure": {"cell": {"a": 9.181, "c": 24.168}, "sites": [["Na", "9d", 0.5, 0, 0.5], ["Tl", "9e", 0.5, 0, 0], ["Ca", "3b", 0, 0, 0.5], ["I", "6c", 0, 0, 0.2406], ["I", "18h", 0.1642, 0.8358, 0.5732]], "relaxed_in": "r²SCAN+rVV10", "starting_structure": "a calculated one from the Alexandria database"}, "values": {"conductivity_W_per_m_K": null}, "ground_state": {"method": "r²SCAN+rVV10", "program": "dft", "energy_above_hull_meV_per_atom": 24, "magnetic_order": "none"}, "notes_on_the_results": {"notes": ["The conductivity isn't settled, since in displacements as large as thermal motion's at 300 K the cubic forces are 34.1% of the harmonic ones, and we trust force constants of the lattice at rest only up to 30%. Its phonons' widths are on average 7.4% of their frequencies. The fitted force constants give no imaginary phonon.", "The solution itself came to 0.42 W/(m K), as a mean over directions. That and the figures below may be far off, and count as no values. In our tests, crystals that were too anharmonic mostly came out at 0.4 to 0.9 times their measured conductivities, but CuI at 4 times. The force constants were fitted to the forces in 84 randomly displaced supercells, with Born charges found by perturbation theory with r²SCAN.", "By direction, the solution came to 0.36 W/(m K) in the plane of a and b, and 0.52 along c.", "The heat capacity is 1.04 MJ/(m³ K). In displacements as large as classical thermal motion's, the cubic forces are 34% of the harmonic ones. The strongest bonds set that figure, which says little of a loosely held atom. Over all the modes, most of which carry little heat, the phonons' widths are on average 7.4% of their frequencies, and would be 4.1% without four-phonon scattering. Four-phonon collisions make 16% of the scattering of those that carry the heat.", "Half of the heat is carried by phonons below 19 cm⁻¹, and nine tenths below 50, in a spectrum that reaches 194 and whose widest gap runs from 95 to 122. Half is carried by free paths of over 8.6 nm, in modes that hold 1.6% of the heat capacity. Half is carried by phonons that are faster than 0.99 km/s, and half by those that live longer than 7.9 ps. These medians follow whichever modes still carry the heat, so more scattering can raise them.", "By frequency, in steps of 10 cm⁻¹ from zero, the shares of the heat are 15, 38, 26, 9, 2, 2 and 3%, with 5% above 70. By branch, counted from the lowest at each wavevector, the first 6 carry 27, 21, 18, 7, 3 and 3%, and the other 39 together 20%.", "These are the 8 modes with the largest shares of the heat on this mesh of 441 wavevectors, each with its number of equivalent wavevectors, its frequency, speed and lifetime, and their joint share: branch 3 at q = (0, 0, 1/3), ×2, 11 cm⁻¹, 2.3 km/s, 57 ps, 4.4%; branch 2 at q = (0, 1/7, 1/3), ×6, 8 cm⁻¹, 1.0 km/s, 78 ps, 3.6%; branch 3 at q = (1/7, 0, 1/3), ×6, 17 cm⁻¹, 2.1 km/s, 15 ps, 3.2%; branch 3 at q = (1/7, 0, 0), ×6, 13 cm⁻¹, 2.3 km/s, 9.9 ps, 3.1%; branch 1 at q = (0, 1/7, 1/3), ×6, 7 cm⁻¹, 0.91 km/s, 77 ps, 3.0%; branch 2 at q = (1/7, 0, 0), ×6, 8 cm⁻¹, 1.7 km/s, 14 ps, 2.3%; branch 1 at q = (1/7, 0, 1/3), ×6, 9 cm⁻¹, 1.6 km/s, 17 ps, 1.9%; branch 1 at q = (1/7, 0, 2/3), ×6, 11 cm⁻¹, 0.98 km/s, 47 ps, 1.6%. The modes nearest Γ also stand for the longer waves that the mesh misses, so their shares, and those of the lowest frequencies, depend on the mesh. The four-phonon rates are sampled at random, so the lifetime and share of a mode that is scattered mostly that way can be far off.", "It would be 17% higher without four-phonon scattering, the same with one isotope of each element, and the same by relaxation times. Tunnelling between modes gives 21% of it, or 0.09 W/(m K), which is left out of the shares of the heat above. Our own correction for the longest sound waves, which phono3py's mesh samples poorly, gives 8% of the conductivity. In grains of 100 nm, whose walls scatter every phonon, it is 0.37 W/(m K), or 88% as much. That includes 0.09 W/(m K) of tunnelling, which was calculated again with the walls' scattering added to the modes' widths. Of the heat in those grains, tunnelling aside, half is carried below 21 cm⁻¹ and nine tenths below 58, and the lowest three branches carry 62%. With tunnelling, the conductivity within such a grain is 0.33 W/(m K) along a, 0.33 along b and 0.44 along c. Tunnelling isn't calculated again for the mean values without four-phonon scattering and with one isotope of each element, but is held at 0.09 W/(m K).", "By the fitted force constants, the lowest optical mode at Γ is 22 cm⁻¹, moving the atoms mostly perpendicular to c, with 72% of its kinetic energy on Tl and 26% on I (26% on I2); and the lowest mode of the waves that double the cell, at q = (0, 1/2, 1), is 13 cm⁻¹, with 49% of its kinetic energy on Tl and 47% on I (34% on I2 and 13% on I1). Under 40 cm⁻¹ the fit can be off by tens of cm⁻¹, and can hide a weak instability. A mode can be low because its atoms are heavy, so these shares needn't show which atom is held most loosely.", "At 300 K its phonons are strongly damped. Heat then also shifts their frequencies, which is left out, and can change the value by a third or more.", "A separate calculation of its harmonic spectrum, by frozen waves, found no imaginary mode at its own wavevectors."]}, "run_times": {"this_property": ["Drawing of randomly displaced supercells: 1 s on 4 vCPUs (Intel Xeon).", "r²SCAN+rVV10 single point, 82 runs: from 8 s (60 atoms, 2 k-points) to 65 s (75 atoms, 4 k-points) on 16 vCPUs, summing to 33 min.", "r²SCAN+rVV10 single point, 6 runs (45 atoms, 2 k-points): 46 to 93 s each on 4 vCPUs (Intel Xeon), summing to 7.0 min.", "r²SCAN DFPT permittivity and Born charges with their ground state (15 atoms, 16 k-points, further k-points of its own for the field's response): 25 s on 16 vCPUs (Intel Xeon).", "phono3py and FourPhonon, phonon Boltzmann transport with three-phonon scattering and randomly sampled four-phonon processes, after a fit of force constants to given forces (15 atoms, 441 three-phonon q-points): 3.7 min on 16 vCPUs (AMD EPYC).", "Together these used 10 vCPU-hours."]}}